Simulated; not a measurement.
{"formula": "Cu3Ta7O19", "space_group": "P6_3/m", "property": "vacancy", "of": {"defect": "Ta vacancy", "charge": 0}, "method": {"name": "r²SCAN supercell, relaxed in a fixed cell", "program": "dft", "known_error": "In 25 pure metals the vacancy's energy was 0.3 eV from the measured one on average and up to 1.1 eV off, and five vacancies other than O's in compounds with a gap were 0.2 to 1.1 eV too low; no alloy or metallic compound was checked, and of magnetic compounds only two oxides, whose O vacancies were 0.3 and 0.9 eV too high."}, "notes": ["Only the neutral defect was calculated, though in a crystal with a gap a charged one may cost less.", "An element's sites are numbered in the order in which the structure lists them.", "The values leave out spin–orbit coupling.", "The remaining notes are on the crystal's structure and ground state.", "r²SCAN binds monovalent Cu in oxides too weakly against divalent Cu and the metal, by about 0.1 eV for each Cu atom in our test against measurement. So it makes Cu₂O unstable against CuO and Cu, though the real one is stable.", "r²SCAN puts Cu's and Ag's filled d levels too high, so such a compound's gap is typically 0.8 to 1.5 eV too narrow, and can close."], "values": {"formation_energy_with_its_atom_put_in_its_element_eV": null, "element_as": null, "change_of_net_moment_muB": null}, "structure": {"cell": {"a": 6.229, "c": 20.213}, "sites": [["Cu", "6g", 0.5, 0, 0], ["Ta", "2b", 0, 0, 0], ["Ta", "12i", 0.0295, 0.3354, 0.1566], ["O", "4e", 0, 0, 0.1623], ["O", "4f", "1/3", "2/3", 0.1376], ["O", "6h", 0.0749, 0.362, 0.25], ["O", "12i", 0.029, 0.2773, 0.0563], ["O", "12i", 0.0855, 0.4196, 0.6543]], "relaxed_in": "r²SCAN", "starting_structure": "a calculated one from the Materials Project"}, "ground_state": {"method": "r²SCAN", "program": "dft", "energy_above_hull_meV_per_atom": 20, "magnetic_order": "none"}, "notes_on_the_results": {"notes": ["Its energy isn't settled. The electrons or holes that it frees crowd the bands of so small a supercell, which can make its energy far too high. In a supercell of 174 atoms that repeats every 10.8 Å, the calculation gave 8.45 eV for the vacancy on Ta1, against bcc Ta (space group Im-3m). That is after 2.39 eV was taken off, by an estimate, for electrons or holes that crowd the bands. The vacancy is set against the supercell relaxed without it, which lies 0.07 eV under the undistorted crystal. A lone vacancy's energy in this crystal may be very different, so nothing here counts as a value. A learned potential (PET-OMat) gave DFT its first guess. Five further starting structures for DFT, on one of the sites, had a new bond or two between the vacancy's anions, or one anion moved into the empty site. One of the first kind gave the lowest form, though those anions moved apart again. Its lead over the other forms may include the crystal's own gain. Such a starting structure might lower another site too."]}, "run_times": {"this_property": ["Choice of a supercell: 2 s on 16 vCPUs (AMD EPYC).", "The learned potential PET-OMat, relaxations of a supercell with a vacancy (173 atoms, 2 defect positions): 5.6 min on 16 vCPUs (AMD EPYC).", "r²SCAN relaxation in a fixed cell, 15 runs (4 k-points): from 38 s (173 atoms, 10 steps) to 7.6 min (173 atoms, spin-polarised, 24 steps) on 16 vCPUs, summing to 48 min.", "r²SCAN single point, 19 runs: from 32 s (173 atoms, 4 k-points, spin-polarised) to 3.2 min (173 atoms, 18 k-points) on 16 vCPUs, summing to 30 min.", "r²SCAN single point (58 atoms, 12 k-points): 21 s on 4 vCPUs (Intel Xeon 6975P-C).", "r²SCAN single point (58 atoms, 54 k-points): 21 s on 16 vCPUs (AMD EPYC).", "Together these used 23 vCPU-hours.", "Its runs, timed or not, include those on the perfect crystal, but not any shared ones behind its element's energy."]}}